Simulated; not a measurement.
{"formula": "Sr2PdBi3", "space_group": "Pmm2", "property": "plasma frequency and Fermi velocity", "method": {"name": "r²SCAN+rVV10", "program": "The DFT code and BoltzTraP2 26.3.1", "known_error": "In our tests on 28 metals, its plasma frequencies missed the measured ones by 13% in the median and were mostly too high, most of all in the magnets Fe and FeSn, at 1.7 and 2.6 times the measured."}, "notes": ["BoltzTraP2 interpolated the bands from 470 irreducible k-points. The sums over the Fermi surface are at 300 K, without spin–orbit coupling. The plasma frequency is Drude's, unscreened. All electrons are taken to have one mean free path λ, which isn't calculated. Correlations that make electrons heavier are left out."], "structure": {"cell": {"a": 4.508, "b": 4.897, "c": 8.833}, "sites": [["Sr", "1a", 0, 0, 0], ["Sr", "1b", 0, 0.5, 0.4641], ["Pd", "1c", 0.5, 0, 0.2882], ["Bi", "1c", 0.5, 0, 0.5922], ["Bi", "1d", 0.5, 0.5, 0.1686], ["Bi", "1d", 0.5, 0.5, 0.8065]], "relaxed_in": "r²SCAN+rVV10", "starting_structure": "a calculated one from the Alexandria database"}, "values": {"plasma_frequency_eV": 2.89, "rms_fermi_velocity_1e5_m_per_s": 5.98, "resistivity_times_mean_free_path_1e-16_ohm_m2": 36.3, "lowest_plasma_frequency_eV": 2.41, "highest_plasma_frequency_eV": 3.42, "resistivity_times_mean_free_path_along_best_axis_1e-16_ohm_m2": 27.3, "resistivity_times_mean_free_path_along_worst_axis_1e-16_ohm_m2": 48.0}, "ground_state": {"method": "r²SCAN+rVV10", "program": "dft", "energy_above_hull_meV_per_atom": 116, "magnetic_order": "none"}, "notes_on_the_results": {"notes": ["The plasma frequency is 3.42 eV along a, 2.74 along c and 2.41 along b, with a root mean square of 2.89. On their own k-mesh, these sums have 0.29 states per eV and atom at the Fermi level.", "The resistivity times λ is 27.3 × 10⁻¹⁶ Ω m² along a, 39.8 along c and 48.0 along b, with a harmonic mean of 36.3."]}, "run_times": {"this_property": ["r²SCAN+rVV10 single point with band energies (6 atoms, 252 k-points, bands at 80 k-points): 48 s on 4 vCPUs (Intel Xeon).", "r²SCAN+rVV10 single point with band energies, 4 runs (6 atoms, 252 k-points): from 10 s (bands at 470 k-points) to 19 s (bands at 320 k-points) on 16 vCPUs, summing to 62 s.", "BoltzTraP2, band interpolation and Boltzmann transport, 3 runs (6 atoms, 4 bands): from 3 s (80 irreducible k-points) to 4 s (470 irreducible k-points) on 4 vCPUs (AMD EPYC), summing to 11 s.", "Together these used 20 vCPU-minutes."]}}